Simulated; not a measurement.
{"formula": "Nb2P4O15", "space_group": "P2_1", "property": "point defect", "of": {"defect": "Pr on Nb's site", "site_is_one_of": [["Nb", "2a", 0.1961, 0, 0.4017], ["Nb", "2a", 0.2158, 0.9766, 0.8975]]}, "method": {"name": "r²SCAN supercell at one k-point, searched from several starting structures in PBEsol, corrected for its size, and set against HSE06's band edges, with the 4f electrons of Pr held in the core, as many as Pr³⁺ has", "program": "VASP 6.6.1, with our DFT code for the band edges and the permittivity, and pydefect 0.10.1 for the correction", "known_error": "This sort of defect wasn't checked systematically, but donors' levels deeper than 0.1 eV were 0.4 eV from measured ones on average, and anion vacancies' 0.6 eV; any level at which the 4f shell of Pr gains or loses an electron is missing, and so is any charge that needs one; formation energies were 0.5 eV off for Schottky and Frenkel pairs, nearly all in halides, and a like calculation of neutral oxygen vacancies was 0.8 eV off."}, "notes": ["Charges from +4 to −2 were calculated, in a supercell of 84 atoms whose images lie 10.7 Å apart. There, at one mean-value k-point, away from Γ, VASP relaxed 23 defect structures with PBEsol, and then, with r²SCAN, the best at each charge that the defect held. A relaxation stops, often at its first step in the second functional, once it is predicted to gain under 4 meV more in the first or 8 meV in the second, and that gain is counted. One that runs out of steps may have up to 50 meV left. The size correction (after Kumagai and Oba) uses a static permittivity of 6.6 to 8.3 by axis. Of the four sites that Nb has, only three were calculated.", "Each charge's spin was chosen at a k-point that splits degenerate levels, and in PBEsol unless another came close there, so a higher one may be the true one. This Pr has no valence electron left to give once the defect's charge is −2, so at 0 the further holes are on the host's atoms. Only the nearest neighbours are listed, so longer bonds may be left out.", "The remaining notes are on the crystal's structure and ground state.", "In a wide-gap oxide of Ti, V, Nb, Ta, Mo or W, the gap in r²SCAN is typically 0 to 15% below the measured edge of absorption, by our tests."], "caution": "Some of these results are doubtful; see the notes after them.", "values": {"stable_charges": null, "transition_levels": null}, "structure": {"cell": {"a": 8.435, "b": 6.649, "c": 10.951, "beta": 105.79}, "sites": [["Nb", "2a", 0.1961, 0, 0.4017], ["Nb", "2a", 0.2158, 0.9766, 0.8975], ["P", "2a", 0.1732, 0.6731, 0.1432], ["P", "2a", 0.1901, 0.2971, 0.6577], ["P", "2a", 0.413, 0.6149, 0.6113], ["P", "2a", 0.4163, 0.3512, 0.1456], ["O", "2a", 0.0153, 0.5566, 0.094], ["O", "2a", 0.0355, 0.4152, 0.5983], ["O", "2a", 0.1606, 0.2149, 0.3159], ["O", "2a", 0.1707, 0.809, 0.7769], ["O", "2a", 0.1735, 0.809, 0.2534], ["O", "2a", 0.1993, 0.2271, 0.7909], ["O", "2a", 0.2193, 0.1273, 0.5739], ["O", "2a", 0.2218, 0.7826, 0.0376], ["O", "2a", 0.2815, 0.7108, 0.5113], ["O", "2a", 0.3089, 0.1986, 0.0661], ["O", "2a", 0.319, 0.5193, 0.1975], ["O", "2a", 0.3451, 0.4425, 0.6823], ["O", "2a", 0.4463, 0.0215, 0.4294], ["O", "2a", 0.464, 0.957, 0.9143], ["O", "2a", 0.4818, 0.7692, 0.7213]], "relaxed_in": "r²SCAN", "starting_structure": "a calculated one from the Materials Project"}, "ground_state": {"method": "r²SCAN", "program": "our DFT code", "energy_above_hull_meV_per_atom": 15, "magnetic_order": "none"}, "notes_on_the_results": {"notes": ["The band edges are HSE06's, by our DFT code, 5.3 eV apart. Aligned by the mean electrostatic potential, HSE06's valence-band top lies 0.81 eV below r²SCAN's, and its conduction-band bottom 0.46 eV above r²SCAN's, whose gap is 4.08 eV with the supercell's settings. Unless it is said below, a deep level stays put while those edges move, so its depth changes by that edge's shift.", "The defect's levels aren't settled, since at a charge of +4, +3 and −2 the whole cell rearranged. Started from the same rearrangement, the perfect supercell gains nothing that matters in PBEsol, so the rearrangement is the defect's own, and reaches too far for this cell.", "The study goes on without counting those runs of the defect, so none of the numbers below is settled. That leaves no calculated state at a charge of +4, +3 and −2, though one there may be stable. It may lie far lower, so any formation energy below may be far too high, and any charge beyond those that were calculated is a guess. As the Fermi level rises through the gap, the defect's charge goes from +2 to +1, then 0. (+2/+1) lies 1.71 eV above the valence-band top and 3.63 eV below the conduction-band bottom. (+1/0) lies 2.39 eV above the valence-band top and 2.95 eV below the conduction-band bottom.", "At a charge of 0, it has 6 O at 2.30 to 2.38 Å, where Nb had 6 O at 1.69 to 2.33 Å, and lies 0.3 Å off the site, and 2 O atoms have moved 0.8 to 0.9 Å off their sites, and two O have formed a bond of 1.35 Å. At a charge of +1, with one unpaired electron and 94% of the atoms' spin on two O, it has 6 O at 2.30 to 2.68 Å, where Nb had 6 O at 1.69 to 2.33 Å, and lies 0.4 Å off the site, and 3 O atoms have moved 0.6 to 0.8 Å off their sites, and two O have formed a bond of 1.32 Å. At a charge of +2, with two unpaired electrons and 95% of the atoms' spin on two O, it has 5 O at 2.24 to 2.31 Å, where Nb had 6 O at 1.69 to 2.33 Å (of which 1 O is now 2.89 Å away), and lies 0.6 Å off the site, and one O atom has moved 1.0 Å off its site, and two O have formed a bond of 1.21 Å.", "Formation energy, not settled: 3.91 eV with the Fermi level in mid-gap (−0.20 eV at the valence-band top and 3.91 eV at the conduction-band bottom), under the conditions of growth that favour the defect most, with chemical potentials, counted from the elements at 0 K, of −11.90 eV for Pr and −8.82 eV for Nb, in equilibrium with O₂ gas at 1000 K and 1 bar, solid P₂O₅ from the Materials Project, solid Nb₅O₂(PO₄)₇ and solid PrP₅O₁₄ from the Materials Project. Where the energy is below zero, the defect would form until it had moved the Fermi level. The competing phases have Pr only as trivalent, so a real phase with another valence could raise the defect's least cost. These energies put the crystal 15 meV per atom above its competing phases of other formulas, which is within the functional's error, so it is taken as level with them, which narrows the chemical potentials' range or fixes them.", "At a charge of +1 the defect can capture an electron from the conduction-band bottom, which frees 2.95 eV. Its luminescence isn't settled, since its levels aren't, so these numbers are only for information. The atoms then move, by 3.6 amu^½ Å in mass-weighted distance, and give 1.45 eV to phonons, so the emission peaks at 1.49 eV. Of that relaxation, 0.29 eV is the correction for the cell's size, mostly for the ions' polarisation beyond it. The motion and its forces are only those within the cell. By the forces that set off that motion, the phonons' mean energy is 82 meV, and so the Huang–Rhys factor is 18. That makes the band 0.81 eV wide at half its height in the cold, and 0.85 eV at 300 K. The two states' parabolas cross 0.38 eV up, which is the classical barrier to capture without light. Any error in HSE06's gap passes into these energies.", "At a charge of +4, +3 and −2 at least one starting structure didn't settle, or rearranged the whole cell, and is left out. It didn't settle on every site, so a lower one may have been missed. The 4f electrons of Pr are held in the core, so any band edge, level or trapping that they would bring is left out.", "These further numbers aren't settled. States at a charge of +3 and −2 aren't counted, since the whole cell rearranged. If they are counted, then by r²SCAN's own states, at +3, +2, +1, 0 and −2, (+3/+2) lies 0.90 eV above the valence-band top, and (0/−2) lies 2.10 eV below the conduction-band bottom.", "The remaining notes are on the crystal's structure and ground state.", "The crystal's relaxation began in space group P1 with 42 atoms in the primitive cell, and ended within 0.03 Å of the higher symmetry of space group P2_1."]}, "run_times": {"this_property": ["Our DFT code, r²SCAN single point, 2 runs (42 atoms): 22 s (18 k-points) and 73 s (72 k-points) on 16 vCPUs (Intel Xeon).", "Our DFT code, HSE06 single point with band energies (42 atoms, 12 k-points, bands at 1 k-point): 7.6 min on 16 vCPUs (Intel Xeon).", "Our DFT code, r²SCAN single point with band energies (42 atoms, 45 k-points, bands at 4 k-points): 46 s on 16 vCPUs (Intel Xeon).", "Our DFT code, r²SCAN DFPT Γ-point phonons, permittivity and Born charges with their ground state (42 atoms, 18 k-points, further k-points of its own for the field's response): 4.5 min on 16 vCPUs (AMD EPYC).", "pydefect, finite-size charge corrections, 26 runs: 1 to 3 s each on 4 vCPUs, summing to 52 s.", "Its runs, timed or not, include those on the perfect crystal, and any on an element, but not those behind its hull of competing phases."]}}